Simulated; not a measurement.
{"formula": "KHCO2", "space_group": "Cmcm", "property": "band gap under pressure", "method": {"name": "r²SCAN, from cells of slightly less and more volume with the shape and atoms relaxed, at 0 K", "program": "dft", "known_error": "In our tests of r²SCAN on nine mostly stiff crystals without moments, the gap's dE/d ln V was on average 1.0 eV from the measured one and its dE/dP 7 meV per GPa, though a soft crystal's error per GPa can be many times that."}, "notes": ["The remaining notes are on the crystal's structure and ground state.", "The gap in r²SCAN is typically 20 to 30% too narrow, by our tests."], "structure": {"cell": {"a": 5.895, "b": 6.75, "c": 6.88}, "sites": [["K", "4a", 0, 0, 0], ["H", "4c", 0, 0.4375, 0.25], ["C", "4c", 0, 0.6016, 0.25], ["O", "8g", 0.1897, 0.6872, 0.25]], "relaxed_in": "r²SCAN", "starting_structure": "a calculated one from the Materials Project"}, "values": {"gap_slope_with_pressure_meV_per_GPa": -52.9, "gap_slope_with_log_volume_eV": 1.18, "least_direct_gap_slope_with_log_volume_eV": 1.18, "hydrostatic_bulk_modulus_GPa": 22.4}, "ground_state": {"method": "r²SCAN", "program": "dft", "energy_above_hull_meV_per_atom": 96, "band_gap_eV": 4.79, "magnetic_order": "none"}, "notes_on_the_results": {"notes": ["With 2% less and more volume (steps of 0.02 in ln V), and the shape and atoms relaxed, the pressure changes by +0.47 and −0.43 GPa, which is a bulk modulus of 22.4 GPa. Each 1% of volume changes a by 0.13%, b by 0.41% and c by 0.47%.", "The r²SCAN gap changes by −24 meV when squeezed and by +24 meV when stretched, so dE/d ln V is 1.18 eV and dE/dP is −52.9 meV per GPa.", "The gap stays direct, so the least direct gap has nearly the same slope."]}, "run_times": {"this_property": ["r²SCAN relaxation in a fixed cell, 8 runs (10 atoms, 294 k-points): from 4 s (2 steps) to 8 s (4 steps) on 16 vCPUs (AMD EPYC), summing to 53 s.", "r²SCAN single point with band energies, 3 runs (10 atoms, 72 k-points, bands at 55 k-points): 8 to 10 s each on 4 vCPUs (AMD EPYC), summing to 26 s.", "Together these used 16 vCPU-minutes."]}}